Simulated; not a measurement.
{"formula": "Be2Te7Cl6", "space_group": "Pnnm", "property": "point defect", "of": {"defect": "Se on Cl's site", "site": ["Cl", "8h", 0.143, 0.1508, 0.1453]}, "method": {"name": "r²SCAN+rVV10 supercell at one k-point, searched from several starting structures in PBEsol, corrected for its size, and set against HSE06's band edges", "program": "VASP 6.6.1, with our DFT code for the band edges and the permittivity, and pydefect 0.10.1 for the correction", "known_error": "Twenty-four acceptors' levels were 0.26 eV from measured ones on average, and mostly too deep, and localised holes were up to 0.8 eV too deep; formation energies were 0.5 eV off for Schottky and Frenkel pairs, nearly all in halides, and a like calculation of neutral oxygen vacancies was 0.8 eV off."}, "notes": ["Charges from +1 to −1 were calculated, in a supercell of 60 atoms whose images lie 10.9 Å apart. There, at one mean-value k-point, away from Γ, VASP relaxed ten defect structures with PBEsol, and then, with r²SCAN+rVV10, the best at each charge that the defect held. A relaxation stops, often at its first step in the second functional, once it is predicted to gain under 4 meV more in the first or 8 meV in the second, and that gain is counted. One that runs out of steps may have up to 50 meV left. The size correction (after Kumagai and Oba) uses a static permittivity taken as 10.2 to 19.2 by axis. In our DFT code's perturbation theory with r²SCAN a polar vibration is too near zero in frequency to fix the permittivity, and that vibration is taken as real and very soft. Of two sites it is on the one that is lowest at a charge of −1, by 0.86 eV in PBEsol. Its other charges were started only there, and on another site its levels may differ.", "The remaining notes are on the crystal's structure and ground state.", "The gap in r²SCAN+rVV10 is typically 20 to 30% too narrow, by our tests.", "With spin–orbit coupling a gap in r²SCAN+rVV10 is usually too narrow, so it needn't be nearer the real one than the gap without."], "caution": "Some of these results are doubtful; see the notes after them.", "values": {"host_band_gap_eV": 1.8, "stable_charges": [1, 0, -1], "transition_levels": [{"charges": "+1/0", "above_valence_band_eV": 0.42, "below_conduction_band_eV": 1.38}, {"charges": "0/-1", "above_valence_band_eV": 0.54, "below_conduction_band_eV": 1.26, "kind": "hole localised at the defect"}], "formation_energy_with_fermi_level_at_valence_band_top_eV": {"+1": 0.76, "0": 1.18, "-1": 1.71}, "formation_energy_with_fermi_level_in_mid_gap_eV": 0.81, "growth_for_these_energies": {"chemical_potentials_from_elements_at_0_K_eV": {"Se": -0.06, "Cl": -1.07}, "in_equilibrium_with": ["elemental Te", "solid BeCl₂ from the Materials Project", "solid Te₂Se from our own calculations"]}, "unpaired_electrons": {"+1": 0, "0": 1, "-1": 0}}, "structure": {"cell": {"a": 5.427, "b": 9.772, "c": 16.58}, "sites": [["Be", "4e", 0, 0, 0.0803], ["Te", "2c", 0, 0.5, 0], ["Te", "4f", 0, 0.5, 0.2408], ["Te", "8h", 0.1689, 0.1105, 0.3699], ["Cl", "4g", 0.2437, 0.9136, 0], ["Cl", "8h", 0.143, 0.1508, 0.1453]], "relaxed_in": "r²SCAN+rVV10", "starting_structure": "a measured one from the Crystallography Open Database"}, "ground_state": {"method": "r²SCAN+rVV10", "program": "our DFT code", "energy_above_hull_meV_per_atom": 0, "magnetic_order": "none"}, "notes_on_the_results": {"notes": ["Aligned by the mean electrostatic potential, HSE06's valence-band top lies 0.28 eV below r²SCAN+rVV10's, and its conduction-band bottom 0.18 eV above r²SCAN+rVV10's, whose gap is 1.34 eV with the supercell's settings. These values leave out spin–orbit coupling, which narrows the ground state's gap by 0.16 eV. Unless it is said below, a deep level stays put while those edges move, so its depth changes by that edge's shift.", "At the level (0/−1) the hole is localised on a bonded pair of Te that were 2.80 Å apart. Its energy is taken from the orbital that it empties, in the distorted cell with that orbital filled, since r²SCAN would spread it out, and moves with the valence-band top from r²SCAN to HSE06. In our tests holes that spread this far over their neighbours came out 0.2 to 0.3 eV too deep in a cell of the usual size.", "At a charge of −1, it has 1 Be at 2.21 Å and 1 Te at 2.66 Å, where Cl had 1 Be at 1.98 Å, and lies 0.3 Å off the site. At a charge of +1, it has 1 Be at 2.32 Å and 1 Te at 2.43 Å, where Cl had 1 Be at 1.98 Å, and lies 0.8 Å off the site, and one Te atom has moved 0.8 Å off its site. At a charge of 0 the defect has the localised hole. It is shared by two Te that were already bonded, and hold 34% and 25% of its orbital. Their bond shortens from 2.80 to 2.72 Å. A bond breaks between two Te, which part from 3.01 to 3.60 Å.", "By these energies the crystal can't form from Cl₂ at 1000 K and 1 bar (−1.20 eV for Cl), so the growth that needs the least of that gas is taken, whether or not it is the best.", "The following capture's numbers are only for information, and aren't settled, since the carrier is loosely trapped, and in GaN such a one's emission came out 0.8 eV too low. At a charge of 0 the defect can capture an electron from the conduction-band bottom, which frees 1.26 eV. The atoms then move, by 7.3 amu^½ Å in mass-weighted distance, and give 0.45 eV to phonons, so the emission peaks at 0.81 eV. Of that relaxation, 0.13 eV is the correction for the cell's size, mostly for the ions' polarisation beyond it. The motion and its forces are only those within the cell. By the forces that set off that motion, the phonons' mean energy is 14 meV, and so the Huang–Rhys factor is 31. That makes the band 0.19 eV wide at half its height in the cold, and 0.36 eV at 300 K. The two states' parabolas cross 0.37 eV up, which is the classical barrier to capture without light. Any error in HSE06's gap passes into these energies.", "At a charge of +1 at least one starting structure didn't settle, or rearranged the whole cell, and is left out.", "With the Fermi level less than 0.08 eV below the conduction-band bottom its energy is below zero, so it would form until it had pushed the Fermi level back.", "The charge 0 is stable by only 0.06 eV, which is within this method's error, so it may not be stable at all. Only the nearest neighbours are listed, so longer bonds may be left out.", "The remaining notes are on the crystal's structure and ground state.", "The ground state's band edges weren't searched for again with spin–orbit coupling, so its gap with that may be too wide."]}, "run_times": {"this_property": ["Our DFT code, r²SCAN single point (30 atoms, 12 k-points): 20 s on 4 vCPUs (AMD EPYC).", "Our DFT code, r²SCAN single point (30 atoms, 48 k-points): 16 s on 16 vCPUs (AMD EPYC).", "Our DFT code, r²SCAN single point with band energies, 5 runs (30 atoms): from 13 s (12 k-points, bands at 15 k-points) to 25 s (12 k-points, bands at 28 k-points) on 16 vCPUs, summing to 1.8 min.", "Our DFT code, HSE06 single point with band energies (30 atoms, 8 k-points, bands at 3 k-points): 3.0 min on 32 vCPUs (Intel Xeon).", "Our DFT code, r²SCAN DFPT Γ-point phonons, permittivity and Born charges with their ground state (30 atoms, 24 k-points, further k-points of its own for the field's response): 2.6 min on 16 vCPUs (AMD EPYC).", "Our DFT code, r²SCAN DFPT Γ-point phonons with their ground state (30 atoms, 72 k-points): 9.0 min on 16 vCPUs (Intel Xeon).", "pydefect, finite-size charge corrections, 35 runs: 2 to 7 s each on 4 vCPUs, summing to 2.0 min.", "Its runs, timed or not, include those on the perfect crystal, and any on an element, but not those behind its hull of competing phases."]}}